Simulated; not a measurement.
{"formula": "K2NaTlO3", "space_group": "P2_1/c", "property": "band gap under pressure", "method": {"name": "r²SCAN, from cells of slightly less and more volume with the shape and atoms relaxed, at 0 K", "program": "dft", "known_error": "In our tests of r²SCAN on nine mostly stiff crystals without moments, the gap's dE/d ln V was on average 1.0 eV from the measured one and its dE/dP 7 meV per GPa, though a soft crystal's error per GPa can be many times that."}, "notes": ["The slopes leave out spin–orbit coupling, which can change them.", "The remaining notes are on the crystal's structure and ground state.", "The gap in r²SCAN is typically 20 to 30% too narrow, by our tests."], "values": {"gap_slope_with_pressure_meV_per_GPa": 28.8, "gap_slope_with_log_volume_eV": -1.11, "least_direct_gap_slope_with_log_volume_eV": -1.11, "hydrostatic_bulk_modulus_GPa": 38.5}, "structure": {"cell": {"a": 6.304, "b": 6.947, "c": 12.024, "beta": 96.18}, "sites": [["K", "4e", 0.0709, 0.1423, 0.1395], ["K", "4e", 0.4252, 0.6647, 0.8589], ["Na", "4e", 0.3602, 0.1236, 0.9126], ["Tl", "4e", 0.1443, 0.6296, 0.0928], ["O", "4e", 0.2022, 0.1016, 0.4648], ["O", "4e", 0.2415, 0.0063, 0.7454], ["O", "4e", 0.2778, 0.6191, 0.5312]], "relaxed_in": "r²SCAN", "starting_structure": "a calculated one from the Materials Project"}, "ground_state": {"method": "r²SCAN", "program": "dft", "energy_above_hull_meV_per_atom": 1, "band_gap_eV": 1.72, "band_gap_with_spin_orbit_eV": 1.72, "magnetic_order": "none"}, "notes_on_the_results": {"notes": ["With 2% less and more volume (steps of 0.02 in ln V), and the shape and atoms relaxed, the pressure changes by +0.81 and −0.73 GPa, which is a bulk modulus of 38.5 GPa. Each 1% of volume changes a by 0.42%, b by 0.27% and c by 0.29%, and the angles too.", "The r²SCAN gap changes by +22 meV when squeezed and by −22 meV when stretched, so dE/d ln V is −1.11 eV and dE/dP is 28.8 meV per GPa.", "The gap stays direct, so the least direct gap has nearly the same slope."]}, "run_times": {"this_property": ["r²SCAN relaxation in a fixed cell, 9 runs (28 atoms, 80 k-points): from 19 s (2 steps) to 57 s (3 steps) on 16 vCPUs, summing to 4.7 min.", "r²SCAN single point with band energies, 3 runs (28 atoms, 24 k-points): from 13 s (bands at 45 k-points) to 13 s (bands at 38 k-points) on 16 vCPUs (AMD EPYC), summing to 39 s.", "Together these used 86 vCPU-minutes."]}}